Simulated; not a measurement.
{"material": "amorphous Lu₀.₉Al₀.₁O₁.₅ on GaP", "family": "amorphous insulators on silicon, germanium and other cubic channels", "design": {"channel": "GaP", "host": "Lu", "guest": "Al", "share": 0.1, "nitrogen": 0}, "what": "one cell of amorphous Lu₀.₉Al₀.₁O₁.₅", "formula": "Al4Lu36O60", "method": "Quenched from the melt with the learned potential PET-MAD, which also gave the vibrations, and relaxed with its cell in r²SCAN (our DFT code). The gap with vibrations is from one snapshot, so its difference from the gap at rest is noisy. A gap is at Γ. It passes over one filled level for every 20 anions, and up to as many empty ones that are spread over fewer than ten atoms. The optical permittivity is from r²SCAN in VASP.", "check_against_measurements": {"summary": "This method failed its check, against internal photoemission from one group on 12 channels and photoemission from seven groups on silicon. Between channels, a change in the insulator's conduction edge over the channel's valence edge was 0.68 eV off (root mean square), where 0.5 was allowed and predicting no change gives 0.70. A change of insulator was 0.69 eV off for electrons, against 0.64, and 0.87 for holes, against 0.92. Without silica, both were about twice as far off as predicting no change. Against internal photoemission, the conduction edges of insulators other than silica lay 0.5 eV too low on silicon, on average, and 0.5 eV too high on germanium. Barriers for holes were 0.7 eV too high on average, and Al₂O₃'s and HfO₂'s on silicon 0.9 to 2.3 eV too high. Nine of the alloy channels weren't compared, SiGe among them. The channel's gap, which the barrier for electrons subtracts, is unchecked, as are the density, the permittivity and the bonds.", "properties": {}}, "caveats": ["By our own rule, a cell is partly crystallised if its cations' strongest Bragg peak is over half a perfect crystal's. Glassy ones have 0.15 to 0.4 of it, and some lie between.", "The hybrid's gaps of these glasses can miss those of real films by about 2 eV either way. Silica's is 9.9 eV against a measured 8.9 (Afanas'ev and Stesmans, 2000)."], "quench_ps": 14.7, "partly_crystallised": false, "density_g_cm3": 9.144, "optical_permittivity_zz": 3.717, "gap_ev": {"r2scan": 3.657, "hse06": 4.797, "dielectric_dependent_pbe0": 5.711, "dielectric_dependent_pbe0_with_vibrations": 5.607}, "cations": {"Al": {"anions_around": 4.5, "median_bond_angstrom": 1.8}, "Lu": {"anions_around": 6.444, "median_bond_angstrom": 2.25}}, "largest_force_left_ev_angstrom": 0.018, "structure_from_learned_potential": {"lattice_angstrom": [[10.978, 0.0, 0.0], [0.0, 10.978, 0.0], [0.0, 0.0, 10.978]], "sites_fractional": [["O", 0.5222, 0.2686, 0.6864], ["Lu", 0.6232, 0.4444, 0.7205], ["O", 0.3236, 0.9407, 0.3779], ["O", 0.9711, 0.5288, 0.0618], ["Lu", 0.9067, 0.2833, 0.6944], ["Lu", 0.5083, 0.9234, 0.4776], ["O", 0.0483, 0.4388, 0.7072], ["Lu", 0.0603, 0.3497, 0.1089], ["O", 0.7019, 0.8489, 0.8633], ["O", 0.4559, 0.4991, 0.3595], ["Lu", 0.2998, 0.1359, 0.0623], ["O", 0.3341, 0.4963, 0.8416], ["Lu", 0.0829, 0.0919, 0.5334], ["O", 0.1468, 0.1368, 0.3459], ["O", 0.4951, 0.7748, 0.3341], ["Lu", 0.0809, 0.9935, 0.2246], ["Lu", 0.8173, 0.9725, 0.489], ["Lu", 0.7375, 0.0275, 0.77], ["O", 0.117, 0.169, 0.7319], ["Lu", 0.8613, 0.695, 0.4603], ["O", 0.2161, 0.3607, 0.9958], ["O", 0.6461, 0.0281, 0.583], ["Lu", 0.983, 0.5414, 0.8658], ["Al", 0.3763, 0.4476, 0.5002], ["O", 0.85, 0.8175, 0.6262], ["O", 0.5018, 0.7451, 0.0889], ["O", 0.2589, 0.5583, 0.4663], ["O", 0.4102, 0.7726, 0.5735], ["O", 0.1668, 0.9175, 0.6051], ["Lu", 0.7669, 0.3307, 0.9801], ["Lu", 0.527, 0.8833, 0.9428], ["O", 0.7154, 0.5889, 0.578], ["Lu", 0.298, 0.5584, 0.2597], ["O", 0.3428, 0.0953, 0.5803], ["O", 0.4376, 0.2912, 0.4619], ["O", 0.0059, 0.2808, 0.5116], ["O", 0.8961, 0.4842, 0.4166], ["O", 0.6969, 0.8265, 0.4285], ["O", 0.9226, 0.7243, 0.8512], ["Lu", 0.3765, 0.8567, 0.2042], ["Lu", 0.5323, 0.3665, 0.2216], ["Lu", 0.8466, 0.8406, 0.0047], ["Al", 0.7402, 0.4666, 0.4633], ["O", 0.1176, 0.943, 0.8463], ["O", 0.0487, 0.6798, 0.5331], ["O", 0.6857, 0.3486, 0.3599], ["Lu", 0.6364, 0.0762, 0.1943], ["O", 0.4729, 0.0046, 0.0978], ["Lu", 0.2289, 0.7805, 0.4732], ["Lu", 0.3389, 0.1388, 0.3664], ["O", 0.3788, 0.2378, 0.2035], ["O", 0.8934, 0.7028, 0.2702], ["O", 0.2377, 0.952, 0.107], ["O", 0.8799, 0.3248, 0.1755], ["O", 0.8002, 0.5003, 0.8173], ["O", 0.2225, 0.6258, 0.0567], ["O", 0.5872, 0.4008, 0.9017], ["Lu", 0.5464, 0.6469, 0.4707], ["Lu", 0.0593, 0.6646, 0.1814], ["O", 0.6939, 0.5886, 0.3492], ["O", 0.7304, 0.9204, 0.1449], ["O", 0.3579, 0.8421, 0.8505], ["Al", 0.3879, 0.2428, 0.6101], ["O", 0.549, 0.0331, 0.8254], ["O", 0.7725, 0.1204, 0.3668], ["Lu", 0.8207, 0.5245, 0.201], ["O", 0.2201, 0.737, 0.2796], ["Lu", 0.2802, 0.006, 0.7498], ["Lu", 0.5324, 0.2125, 0.8794], ["O", 0.4182, 0.4896, 0.1059], ["Lu", 0.7511, 0.6986, 0.755], ["O", 0.5312, 0.0805, 0.3607], ["O", 0.6268, 0.2167, 0.0677], ["O", 0.0953, 0.1455, 0.0866], ["Lu", 0.6271, 0.2037, 0.4954], ["O", 0.9942, 0.9537, 0.4043], ["O", 0.2761, 0.3575, 0.6087], ["Lu", 0.083, 0.4747, 0.5141], ["O", 0.9692, 0.308, 0.9103], ["Lu", 0.6688, 0.7609, 0.2323], ["O", 0.6703, 0.4501, 0.1159], ["O", 0.7397, 0.2228, 0.8135], ["O", 0.8965, 0.0864, 0.6362], ["O", 0.866, 0.0185, 0.9228], ["O", 0.5634, 0.6432, 0.8104], ["Lu", 0.881, 0.2761, 0.3605], ["Lu", 0.0371, 0.8052, 0.7032], ["Lu", 0.5779, 0.5776, 0.0016], ["Lu", 0.3741, 0.6608, 0.7432], ["O", 0.3308, 0.1705, 0.8695], ["Al", 0.3003, 0.4965, 0.9958], ["O", 0.472, 0.5214, 0.6066], ["O", 0.1248, 0.4728, 0.2586], ["O", 0.0291, 0.8339, 0.0887], ["O", 0.7499, 0.3471, 0.5805], ["Lu", 0.202, 0.3378, 0.7944], ["Lu", 0.1888, 0.8039, 0.9583], ["O", 0.1635, 0.6858, 0.7956], ["Lu", 0.026, 0.1079, 0.9048], ["O", 0.7428, 0.6701, 0.0718]]}, "structure_after_r2scan": {"lattice_angstrom": [[11.226, 0.009, -0.006], [0.009, 11.053, -0.244], [-0.006, -0.244, 10.787]], "sites_fractional": [["O", 0.5263, 0.2708, 0.6835], ["Lu", 0.6185, 0.4487, 0.7205], ["O", 0.3311, 0.9325, 0.3831], ["O", 0.9738, 0.5325, 0.0723], ["Lu", 0.8927, 0.2923, 0.6948], ["Lu", 0.5121, 0.9257, 0.4844], ["O", 0.0499, 0.4366, 0.7041], ["Lu", 0.0601, 0.3504, 0.1103], ["O", 0.7116, 0.847, 0.865], ["O", 0.451, 0.4959, 0.3611], ["Lu", 0.313, 0.1129, 0.0597], ["O", 0.3476, 0.5021, 0.8417], ["Lu", 0.0758, 0.0973, 0.5296], ["O", 0.158, 0.1332, 0.3488], ["O", 0.4974, 0.772, 0.3365], ["Lu", 0.0787, 0.0059, 0.2166], ["Lu", 0.8158, 0.9776, 0.4869], ["Lu", 0.7442, 0.0227, 0.7743], ["O", 0.1349, 0.1634, 0.7281], ["Lu", 0.8533, 0.6942, 0.4632], ["O", 0.1769, 0.4106, 0.9731], ["O", 0.6518, 0.035, 0.5859], ["Lu", 0.9806, 0.5288, 0.8728], ["Al", 0.3751, 0.4437, 0.5032], ["O", 0.8508, 0.8217, 0.6312], ["O", 0.5073, 0.7419, 0.0896], ["O", 0.2562, 0.5495, 0.474], ["O", 0.4142, 0.7744, 0.578], ["O", 0.1602, 0.9217, 0.5982], ["Lu", 0.7634, 0.3229, 0.9842], ["Lu", 0.5344, 0.8756, 0.9425], ["O", 0.7095, 0.5904, 0.58], ["Lu", 0.2906, 0.5484, 0.2665], ["O", 0.3625, 0.0881, 0.5828], ["O", 0.4375, 0.2871, 0.4591], ["O", 0.9957, 0.2806, 0.5062], ["O", 0.8868, 0.4833, 0.4133], ["O", 0.6995, 0.8293, 0.4301], ["O", 0.9339, 0.7161, 0.8519], ["Lu", 0.373, 0.8393, 0.204], ["Lu", 0.5278, 0.3637, 0.2152], ["Lu", 0.8491, 0.8403, 0.0092], ["Al", 0.734, 0.4678, 0.4603], ["O", 0.1176, 0.9461, 0.8454], ["O", 0.0411, 0.6765, 0.5294], ["O", 0.6765, 0.3471, 0.3572], ["Lu", 0.6307, 0.0733, 0.1937], ["O", 0.4696, 0.9925, 0.1035], ["Lu", 0.2403, 0.7831, 0.4813], ["Lu", 0.3442, 0.1294, 0.3645], ["O", 0.3795, 0.229, 0.199], ["O", 0.8915, 0.7052, 0.2731], ["O", 0.2369, 0.9452, 0.1165], ["O", 0.8798, 0.3235, 0.1694], ["O", 0.8046, 0.4926, 0.8091], ["O", 0.229, 0.6459, 0.0607], ["O", 0.5927, 0.3985, 0.9012], ["Lu", 0.5428, 0.6444, 0.4699], ["Lu", 0.0587, 0.675, 0.1878], ["O", 0.6917, 0.5897, 0.3486], ["O", 0.7243, 0.9183, 0.1439], ["O", 0.3601, 0.8523, 0.8585], ["Al", 0.3934, 0.2398, 0.6099], ["O", 0.5626, 0.0303, 0.8389], ["O", 0.7648, 0.1211, 0.3647], ["Lu", 0.8201, 0.5276, 0.1985], ["O", 0.2216, 0.7281, 0.2908], ["Lu", 0.2754, 0.0098, 0.7452], ["Lu", 0.533, 0.2124, 0.8749], ["O", 0.4071, 0.4845, 0.104], ["Lu", 0.7597, 0.6924, 0.7594], ["O", 0.532, 0.0737, 0.3626], ["O", 0.6201, 0.2162, 0.0708], ["O", 0.1069, 0.1514, 0.0766], ["Lu", 0.6234, 0.2048, 0.496], ["O", 0.9844, 0.9746, 0.3921], ["O", 0.2837, 0.3523, 0.6098], ["Lu", 0.0755, 0.4775, 0.5032], ["O", 0.9588, 0.3056, 0.9048], ["Lu", 0.6661, 0.7621, 0.2323], ["O", 0.6671, 0.4506, 0.1196], ["O", 0.7387, 0.2174, 0.8134], ["O", 0.9009, 0.0912, 0.6442], ["O", 0.8726, 0.0171, 0.9324], ["O", 0.57, 0.6462, 0.8161], ["Lu", 0.8687, 0.2766, 0.3567], ["Lu", 0.038, 0.8021, 0.6992], ["Lu", 0.5754, 0.5734, 0.0039], ["Lu", 0.3784, 0.6638, 0.7451], ["O", 0.3376, 0.173, 0.8739], ["Al", 0.295, 0.5132, 0.9914], ["O", 0.4707, 0.5236, 0.608], ["O", 0.1216, 0.4657, 0.2684], ["O", 0.0294, 0.8359, 0.0921], ["O", 0.7449, 0.351, 0.5778], ["Lu", 0.2001, 0.3418, 0.7852], ["Lu", 0.1885, 0.8085, 0.9538], ["O", 0.1827, 0.6985, 0.7771], ["Lu", 0.0237, 0.1117, 0.8955], ["O", 0.7438, 0.6668, 0.0681]]}, "run_times": ["r²SCAN and HSE06 on the channel's crystal in our DFT code (8 atoms): 15 s on 16 vCPUs (AMD EPYC).", "melt, quench and vibrations of the glass with PET-MAD, 6 runs (100 atoms): 1,459 to 2,030 s each on 4 vCPUs (AMD EPYC, Intel Xeon).", "r²SCAN relaxation of the glass in our DFT code, 6 runs (100 atoms): 178 to 624 s each on 16 vCPUs (AMD EPYC, Intel Xeon).", "levels of the glass in our DFT code, once with HSE06 and twice with dielectric-dependent PBE0, 6 runs (100 atoms): 453 to 827 s each on 16 vCPUs (AMD EPYC, Intel Xeon).", "melt and quench of the insulator on the channel with PET-MAD, 10 runs (220 atoms): 677 to 1,339 s each on 16 vCPUs (AMD EPYC, Intel Xeon).", "r²SCAN relaxation of the stack in our DFT code, 10 runs (220 atoms): 313 to 655 s each on 16 vCPUs (AMD EPYC, Intel Xeon)."]}